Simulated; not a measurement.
{"formula": "Ra2Cu2CmNbO8", "space_group": "P4/mmm", "property": "orbital make-up of the electronic states", "method": {"name": "r²SCAN+U (U = 3 eV on Cu), with Löwdin's projections of the states", "program": "our DFT code", "known_error": "In our tests on eleven compounds of Cr to Ni, VASP's U, which acts on other orbitals than our DFT code's, gave the d states 1 to 9 points more of the valence edge, in one made the lowest empty state another band's, and moved the d states' centre up by up to 0.4 eV and the anion's p down by up to 0.6 in the five where those were compared, while another choice of orbitals often changes a share by 10 to 60% of itself."}, "notes": ["Our DFT code projects the states on free atoms' orbitals, made orthogonal by Löwdin's method, and our own script averages over energy, so counts and shares are approximate.", "A shell's centre is the mean energy of the middle 80% of its filled states, over all its element's atoms, and its marks are the means around their 10% and 90% points. Its count includes its share of the bonds, so a formally empty shell has one too.", "What a shell has below the lowest energy that is counted, as in the 2s bands of N, O and F, is left out, so its count can be short.", "Energies are from the valence-band top, and states are counted down to −12 eV. A shell may have gaps between its marks, so its centre is a mean and needn't be a level. Weight in a distant band can pull a mark far out, and the centre too.", "The U lowers the filled states of the shell that it acts on and raises the empty ones, so these figures depend on its size.", "In reality the 5f states of Cm are much changed by spin–orbit coupling and by correlation, which are left out, so their figures are only a rough guide.", "The shares of the highest filled and the lowest empty state are means over any states that are degenerate with them. Those within 0.3 eV can differ, since a flatter band nearby can outweigh that state.", "The rest of the states lies in shells that aren't named, such as most elements' outer s, or in no orbital, as between the atoms. Most metals' empty p shells aren't projected on, so their neighbours' counts and shares take in part of that weight.", "The empty d shell of Ra is projected on for the shares, and not for the counts.", "The d shells of Ra and Cm are wide enough to take in part of the neighbours' states, so their weight in the filled states can be too high.", "The remaining notes are on the crystal's structure and ground state.", "Nearly all the compounds of Cm and Ra from which the hull is built are copies of like elements' compounds, so a missing competing phase is likelier than usual.", "The ground state's band edges weren't searched for again with spin–orbit coupling, so its gap with that may be too wide. The ground state's two gaps alone don't show whether spin–orbit coupling has inverted the bands.", "In our tests on ten oxides and oxychlorides of divalent Cu, the gap in r²SCAN with a U missed measured ones by 0.4 eV on average, and was from 1.0 too narrow to 0.4 too wide.", "With spin–orbit coupling a gap in r²SCAN+U is usually too narrow, unless the bands are inverted, so it needn't be nearer the real one than the gap without.", "r²SCAN+U can choose the wrong magnetic order, or give one to a crystal that really has none."], "caution": "The crystal's structure or ground state is in some doubt; see the notes after the results.", "values": {"filled_shells": {"Cu 3d": {"electrons_per_atom": 9.3, "centre_eV": -4.3, "lower_mark_eV": -5.9, "upper_mark_eV": -2.2}, "Cm 6d": {"electrons_per_atom": 1.2, "centre_eV": -3.68, "lower_mark_eV": -6.3, "upper_mark_eV": -2.0}, "Cm 5f": {"electrons_per_atom": 7.1, "centre_eV": -1.28, "lower_mark_eV": -2.5, "upper_mark_eV": -0.5}, "Nb 4d": {"electrons_per_atom": 2.6, "centre_eV": -4.74, "lower_mark_eV": -7.0, "upper_mark_eV": -3.1}, "O 2p": {"electrons_per_atom": 5.1, "centre_eV": -3.05, "lower_mark_eV": -5.6, "upper_mark_eV": -1.4}}, "shares_within_0.3_eV_of_the_valence_band_top_percent": {"Cm 5f": 55, "O 2p": 39, "Cu 3d": 2, "Ra 6d": 1, "the rest": 2}, "shares_within_0.3_eV_of_the_conduction_band_bottom_percent": {"Cu 3d": 65, "O 2p": 19, "Cm 5f": 2, "Cm 6d": 1, "the rest": 13}, "shares_of_the_highest_filled_state_percent": {"Cm 5f": 51, "O 2p": 47, "Ra 6d": 1, "the rest": 1}, "shares_of_the_lowest_empty_state_percent": {"Cu 3d": 68, "O 2p": 14, "Cm 5f": 2, "Cm 6d": 1, "the rest": 15}}, "structure": {"cell": {"a": 3.985, "c": 12.255}, "sites": [["Ra", "2g", 0, 0, 0.3048], ["Cu", "2h", 0.5, 0.5, 0.136], ["Cm", "1a", 0, 0, 0], ["Nb", "1d", 0.5, 0.5, 0.5], ["O", "2e", 0, 0.5, 0.5], ["O", "2h", 0.5, 0.5, 0.3397], ["O", "4i", 0, 0.5, 0.1214]], "relaxed_in": "r²SCAN+U (U = 3 eV on Cu)", "starting_structure": "a guess, made by putting other elements into another crystal's structure, with its cell estimated from like compounds, by learned potentials and a fit to DFT's volumes"}, "ground_state": {"method": "r²SCAN+U", "program": "our DFT code", "energy_above_hull_meV_per_atom": 18, "magnetic_order": "antiferromagnetic"}, "notes_on_the_results": {"notes": ["The remaining notes are on the crystal's structure and ground state.", "The electrons with a U may settle in several states, and this is the lowest that a search found in this cell."]}, "run_times": {"this_property": ["Our DFT code, r²SCAN+U single point with density of states, 2 runs (28 atoms, 75 k-points, 500-point k-mesh for the density of states, spin-polarised): 5.7 to 6.0 min each on 16 vCPUs (Intel Xeon).", "Of these, the runs added for the analysis of the shells (methods run: r²SCAN+U) used 97 vCPU-minutes.", "Of these, the runs added for the analysis of the band edges (methods run: r²SCAN+U) used 91 vCPU-minutes.", "A calculation may also rest on runs that weren't added for it."]}}